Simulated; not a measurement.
{"formula": "Ca5Ag4Al", "space_group": "P4/mmm", "property": "orbital make-up of the electronic states", "method": {"name": "r²SCAN, with Löwdin's projections of the states", "program": "our DFT code", "known_error": "In our tests on 61 crystals, our DFT code and VASP agreed within 0.05 eV on a centre and 1 point on a share nine times in ten, but another choice of orbitals often changes a share by 10 to 60% of itself, and typically moves a centre by 0.1 eV, or by 0.3 for an early metal's d and 0.7 for a metal's p."}, "notes": ["Our DFT code projects the states on free atoms' orbitals, made orthogonal by Löwdin's method, and our own script averages over energy, so counts and shares are approximate.", "A shell's centre is the mean energy of the middle 80% of its filled states, over all its element's atoms, and its marks are the means around their 10% and 90% points. Its count includes its share of the bonds, so a formally empty shell has one too.", "Energies are from the Fermi level, and states are counted down to −12 eV, or −17 for Al 3p. A shell may have gaps between its marks, so its centre is a mean and needn't be a level. Weight in a distant band can pull a mark far out, and the centre too.", "Densities of states are of both spins, and are converged to about 5%, except beside narrow peaks and in dips. Those at the Fermi level are averaged over about 0.1 eV, so beside a steep edge they take in its tail.", "The rest of the states lies in shells that aren't named, such as most elements' outer s, or in no orbital, as between the atoms. Most metals' empty p shells aren't projected on, so their neighbours' counts and shares take in part of that weight.", "The empty d shell of Ca is projected on for the shares, and not for the counts.", "The d shell of Ca is wide enough to take in part of the neighbours' states, so its weight at the Fermi level can be too high."], "values": {"filled_shells": {"Ag 4d": {"electrons_per_atom": 9.9, "centre_eV": -4.99, "lower_mark_eV": -5.3, "upper_mark_eV": -4.7}, "Al 3p": {"electrons_per_atom": 3.0, "centre_eV": -1.37, "lower_mark_eV": -3.9, "upper_mark_eV": -0.3}}, "states_at_the_fermi_level_per_eV_per_atom": 0.63, "mean_states_per_eV_per_atom_in_ranges_from_the_fermi_level": {"−1.5 to 0 eV": 0.41, "−0.3 to 0 eV": 0.59, "0 to 0.3 eV": 0.63, "0 to 1.5 eV": 0.56}, "shares_at_the_fermi_level_percent": {"Ca 3d": 50, "Al 3p": 10, "Ag 4d": 2, "the rest": 39}, "states_at_the_fermi_level_per_eV_per_atom_of_its_element": {"Ca 3d": 0.63, "Ag 4d": 0.028, "Al 3p": 0.62}}, "structure": {"cell": {"a": 3.662, "c": 18.766}, "sites": [["Ca", "1a", 0, 0, 0], ["Ca", "2g", 0, 0, 0.1982], ["Ca", "2g", 0, 0, 0.3979], ["Ag", "2h", 0.5, 0.5, 0.0984], ["Ag", "2h", 0.5, 0.5, 0.299], ["Al", "1d", 0.5, 0.5, 0.5]], "relaxed_in": "r²SCAN", "starting_structure": "a calculated one from the Alexandria database"}, "ground_state": {"method": "r²SCAN", "program": "our DFT code", "energy_above_hull_meV_per_atom": 42, "magnetic_order": "none"}, "notes_on_the_results": {"notes": ["Within 1.5 eV of the Fermi level the density of states, per eV and atom and averaged over about 0.1 eV, is highest (0.66) at +0.05 eV. Within 1.5 eV of the Fermi level it is lowest (0.25) at −1.00 eV."]}, "run_times": {"this_property": ["Our DFT code, r²SCAN single point with density of states, 2 runs (10 atoms, 300 k-points, 1,296-point k-mesh for the density of states): 22 to 25 s each on 16 vCPUs (AMD EPYC).", "Of these, the runs added for the analysis of the shells (methods run: r²SCAN) used 6.7 vCPU-minutes.", "Of these, the runs added for the analysis of the Fermi level (methods run: r²SCAN) used 5.9 vCPU-minutes.", "A calculation may also rest on runs that weren't added for it."]}}